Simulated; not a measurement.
{"material": "amorphous Zn₀.₉Mg₀.₁O₁ on GaN", "family": "amorphous insulators on GaN and silicon carbide", "design": {"channel": "GaN", "host": "Zn", "guest": "Mg", "share": 0.1, "nitrogen": 0}, "what": "one periodic stack of amorphous Zn₀.₉Mg₀.₁O₁ and GaN(0001), with two interfaces", "formula": "Ga120Mg7Zn66H18N120O82", "method": "Quenched from the melt with the learned potential PET-MAD, and partly relaxed in r²SCAN with the channel's inner planes held. The barriers use this stack's line-up, HSE06 edges for the channel, and dielectric-dependent PBE0 edges for the vibrating glass. The channel is two mirrored halves, whose backs are capped with hydrogen and face each other across a gap.", "check_against_measurements": {"summary": "Barriers for holes were compared with 18 photoemission values from three groups, mostly of simple oxides on GaN. A change of insulator within one group's values was 0.63 eV off, against 1.03 eV for predicting no change, but among the metal oxides alone it was hardly better than predicting no change. Barriers for electrons failed the same check (1.6 eV off, no better than no change), and oxynitrides, the interface's own dipole and the other properties are unchecked.", "properties": {"barrier for holes": {"bar": "missed, with an error in a change of 0.63 eV, where 0.5 was allowed and predicting no change gives 1.03", "least_change_taken_as_resolved": "0.65 eV"}}, "failed": {"barrier for electrons": "an error in a change of 1.63 eV, against a bar of 0.50 and 1.60 for predicting no change"}}, "known_limit": "Against 12 measured cases on GaN and SiC, ten of this method's conduction edges were within about 0.8 eV, as often high as low. MgO's was about 3 eV too low, and that of an oxide of Al and Ti 1.5 eV too high. So a change in the barrier for electrons between insulators was no better than predicting none.", "caveats": ["By our own rule, a cell is partly crystallised if its cations' strongest Bragg peak is over half a perfect crystal's. Glassy ones have 0.15 to 0.4 of it, and some lie between.", "The hybrid's gaps of these glasses can miss those of real films by about 2 eV either way. Silica's is 9.9 eV against a measured 8.9 (Afanas'ev and Stesmans, 2000), and MgO's barriers on GaN are 2.3 eV for holes and 0.1 for electrons, against a measured 1.2 and 2.8 (Supardan and colleagues, 2019)."], "against_photoemission": "This very pair wasn't compared. In the check's ZnO on GaN, the barrier for holes is 0.71 eV below one group's measured value. This design may miss by another amount.", "quench_ps": 14.7, "partly_crystallised": false, "strongest_bragg_peak_of_the_cations": 0.374, "barriers_ev": {"electrons": -0.55, "holes": 0.459}, "r2scan_gap_at_one_k_point_ev": 1.749, "largest_force_left_ev_angstrom": 0.068, "structure_from_learned_potential": {"lattice_angstrom": [[9.567, 5.524, 0.0], [-9.567, 5.524, 0.0], [0.0, 0.0, 48.826]], "sites_fractional": [["Ga", 0.9977, 0.5009, 0.5737], ["Ga", 0.1619, 0.8373, 0.5744], ["Ga", 0.9976, 0.0033, 0.5741], ["Ga", 0.1681, 0.3369, 0.5747], ["Ga", 0.3289, 0.6717, 0.5738], ["Ga", 0.3285, 0.1665, 0.5733], ["Ga", 0.4982, 0.5019, 0.5743], ["Ga", 0.6639, 0.8314, 0.5746], ["Ga", 0.4985, 0.002, 0.5743], ["Ga", 0.6631, 0.3323, 0.5737], ["Ga", 0.8311, 0.6666, 0.5746], ["Ga", 0.833, 0.1678, 0.5758], ["N", 0.1622, 0.6703, 0.5612], ["N", 0.3308, 0.0007, 0.5611], ["N", 0.1638, 0.1696, 0.561], ["N", 0.3323, 0.5044, 0.5617], ["N", 0.499, 0.8348, 0.5614], ["N", 0.4964, 0.3342, 0.5612], ["N", 0.6653, 0.6663, 0.5614], ["N", 0.8291, 0.0003, 0.5618], ["N", 0.6674, 0.1673, 0.5615], ["N", 0.8306, 0.5004, 0.5613], ["N", 0.9953, 0.8349, 0.5614], ["N", 0.9997, 0.3338, 0.5618], ["Ga", 0.1661, 0.6673, 0.5213], ["Ga", 0.3331, 0.9999, 0.5213], ["Ga", 0.1662, 0.1671, 0.5212], ["Ga", 0.3331, 0.5004, 0.5215], ["Ga", 0.5002, 0.8337, 0.5215], ["Ga", 0.4997, 0.3335, 0.5213], ["Ga", 0.6667, 0.6666, 0.5215], ["Ga", 0.8327, 0.0003, 0.5217], ["Ga", 0.6672, 0.1666, 0.5216], ["Ga", 0.833, 0.5002, 0.5214], ["Ga", 0.9995, 0.8334, 0.5215], ["Ga", 0.9998, 0.3329, 0.5217], ["N", 0.0, 0.5, 0.5083], ["N", 0.1667, 0.8333, 0.5083], ["N", 0.0, 0.0, 0.5083], ["N", 0.1667, 0.3333, 0.5083], ["N", 0.3333, 0.6667, 0.5083], ["N", 0.3333, 0.1667, 0.5083], ["N", 0.5, 0.5, 0.5083], ["N", 0.6667, 0.8333, 0.5083], ["N", 0.5, 0.0, 0.5083], ["N", 0.6667, 0.3333, 0.5083], ["N", 0.8333, 0.6667, 0.5083], ["N", 0.8333, 0.1667, 0.5083], ["Ga", 0.0, 0.5, 0.4683], ["Ga", 0.1667, 0.8333, 0.4683], ["Ga", 0.0, 0.0, 0.4683], ["Ga", 0.1667, 0.3333, 0.4683], ["Ga", 0.3333, 0.6667, 0.4683], ["Ga", 0.3333, 0.1667, 0.4683], ["Ga", 0.5, 0.5, 0.4683], ["Ga", 0.6667, 0.8333, 0.4683], ["Ga", 0.5, 0.0, 0.4683], ["Ga", 0.6667, 0.3333, 0.4683], ["Ga", 0.8333, 0.6667, 0.4683], ["Ga", 0.8333, 0.1667, 0.4683], ["N", 0.1667, 0.6667, 0.4552], ["N", 0.3333, 1.0, 0.4552], ["N", 0.1667, 0.1667, 0.4552], ["N", 0.3333, 0.5, 0.4552], ["N", 0.5, 0.8333, 0.4552], ["N", 0.5, 0.3333, 0.4552], ["N", 0.6667, 0.6667, 0.4552], ["N", 0.8333, 1.0, 0.4552], ["N", 0.6667, 0.1667, 0.4552], ["N", 0.8333, 0.5, 0.4552], ["N", 0.0, 0.8333, 0.4552], ["N", 1.0, 0.3333, 0.4552], ["Ga", 0.1667, 0.6667, 0.4151], ["Ga", 0.3333, 1.0, 0.4151], ["Ga", 0.1667, 0.1667, 0.4151], ["Ga", 0.3333, 0.5, 0.4151], ["Ga", 0.5, 0.8333, 0.4151], ["Ga", 0.5, 0.3333, 0.4151], ["Ga", 0.6667, 0.6667, 0.4151], ["Ga", 0.8333, 1.0, 0.4151], ["Ga", 0.6667, 0.1667, 0.4151], ["Ga", 0.8333, 0.5, 0.4151], ["Ga", 0.0, 0.8333, 0.4151], ["Ga", 1.0, 0.3333, 0.4151], ["N", 0.0, 0.5, 0.402], ["N", 0.1667, 0.8333, 0.402], ["N", 0.0, 0.0, 0.402], ["N", 0.1667, 0.3333, 0.402], ["N", 0.3333, 0.6667, 0.402], ["N", 0.3333, 0.1667, 0.402], ["N", 0.5, 0.5, 0.402], ["N", 0.6667, 0.8333, 0.402], ["N", 0.5, 0.0, 0.402], ["N", 0.6667, 0.3333, 0.402], ["N", 0.8333, 0.6667, 0.402], ["N", 0.8333, 0.1667, 0.402], ["Ga", 0.0, 0.5, 0.3619], ["Ga", 0.1667, 0.8333, 0.3619], ["Ga", 0.0, 0.0, 0.3619], ["Ga", 0.1667, 0.3333, 0.3619], ["Ga", 0.3333, 0.6667, 0.3619], ["Ga", 0.3333, 0.1667, 0.3619], ["Ga", 0.5, 0.5, 0.3619], ["Ga", 0.6667, 0.8333, 0.3619], ["Ga", 0.5, 0.0, 0.3619], ["Ga", 0.6667, 0.3333, 0.3619], ["Ga", 0.8333, 0.6667, 0.3619], ["Ga", 0.8333, 0.1667, 0.3619], ["N", 0.1667, 0.6667, 0.3488], ["N", 0.3333, 1.0, 0.3488], ["N", 0.1667, 0.1667, 0.3488], ["N", 0.3333, 0.5, 0.3488], ["N", 0.5, 0.8333, 0.3488], ["N", 0.5, 0.3333, 0.3488], ["N", 0.6667, 0.6667, 0.3488], ["N", 0.8333, 1.0, 0.3488], ["N", 0.6667, 0.1667, 0.3488], ["N", 0.8333, 0.5, 0.3488], ["N", 0.0, 0.8333, 0.3488], ["N", 1.0, 0.3333, 0.3488], ["H", 0.3333, 1.0, 0.3279], ["H", 0.1667, 0.1667, 0.3279], ["H", 0.3333, 0.5, 0.3279], ["H", 0.5, 0.8333, 0.3279], ["H", 0.6667, 0.6667, 0.3279], ["H", 0.6667, 0.1667, 0.3279], ["H", 0.8333, 0.5, 0.3279], ["H", 0.0, 0.8333, 0.3279], ["H", 1.0, 0.3333, 0.3279], ["Ga", 0.002, 0.4954, 0.9994], ["Ga", 0.1677, 0.8332, 0.9992], ["Ga", 0.9998, 0.998, 0.9984], ["Ga", 0.1658, 0.3287, 0.0005], ["Ga", 0.3337, 0.6609, 0.9983], ["Ga", 0.3314, 0.1637, 0.0014], ["Ga", 0.505, 0.4977, 0.9994], ["Ga", 0.665, 0.8294, 0.0008], ["Ga", 0.4988, 0.9955, 0.0016], ["Ga", 0.6664, 0.3292, 0.9997], ["Ga", 0.8381, 0.6628, 0.9996], ["Ga", 0.8327, 0.1633, 0.0001], ["N", 0.1683, 0.6646, 0.0118], ["N", 0.3323, 0.9971, 0.0137], ["N", 0.164, 0.1624, 0.0135], ["N", 0.3363, 0.497, 0.0122], ["N", 0.4968, 0.8265, 0.0133], ["N", 0.501, 0.3312, 0.0131], ["N", 0.6703, 0.6636, 0.0127], ["N", 0.833, 0.9964, 0.0128], ["N", 0.6664, 0.1638, 0.0135], ["N", 0.8351, 0.4953, 0.0128], ["N", 0.001, 0.8322, 0.0124], ["N", 0.0, 0.3302, 0.0133], ["Ga", 0.1672, 0.6666, 0.0525], ["Ga", 0.3328, 0.9992, 0.0534], ["Ga", 0.1659, 0.1658, 0.0532], ["Ga", 0.334, 0.5, 0.0527], ["Ga", 0.4992, 0.8321, 0.0532], ["Ga", 0.5005, 0.3334, 0.0531], ["Ga", 0.6674, 0.6662, 0.0529], ["Ga", 0.8338, 0.9998, 0.0529], ["Ga", 0.667, 0.1667, 0.0532], ["Ga", 0.8337, 0.4993, 0.0529], ["Ga", 0.0003, 0.8337, 0.0527], ["Ga", 0.9999, 0.3332, 0.0531], ["N", 0.0, 0.5, 0.0663], ["N", 0.1667, 0.8333, 0.0663], ["N", 0.0, 0.0, 0.0663], ["N", 0.1667, 0.3333, 0.0663], ["N", 0.3333, 0.6667, 0.0663], ["N", 0.3333, 0.1667, 0.0663], ["N", 0.5, 0.5, 0.0663], ["N", 0.6667, 0.8333, 0.0663], ["N", 0.5, 0.0, 0.0663], ["N", 0.6667, 0.3333, 0.0663], ["N", 0.8333, 0.6667, 0.0663], ["N", 0.8333, 0.1667, 0.0663], ["Ga", 0.0, 0.5, 0.1064], ["Ga", 0.1667, 0.8333, 0.1064], ["Ga", 0.0, 0.0, 0.1064], ["Ga", 0.1667, 0.3333, 0.1064], ["Ga", 0.3333, 0.6667, 0.1064], ["Ga", 0.3333, 0.1667, 0.1064], ["Ga", 0.5, 0.5, 0.1064], ["Ga", 0.6667, 0.8333, 0.1064], ["Ga", 0.5, 0.0, 0.1064], ["Ga", 0.6667, 0.3333, 0.1064], ["Ga", 0.8333, 0.6667, 0.1064], ["Ga", 0.8333, 0.1667, 0.1064], ["N", 0.1667, 0.6667, 0.1195], ["N", 0.3333, 1.0, 0.1195], ["N", 0.1667, 0.1667, 0.1195], ["N", 0.3333, 0.5, 0.1195], ["N", 0.5, 0.8333, 0.1195], ["N", 0.5, 0.3333, 0.1195], ["N", 0.6667, 0.6667, 0.1195], ["N", 0.8333, 1.0, 0.1195], ["N", 0.6667, 0.1667, 0.1195], ["N", 0.8333, 0.5, 0.1195], ["N", 0.0, 0.8333, 0.1195], ["N", 1.0, 0.3333, 0.1195], ["Ga", 0.1667, 0.6667, 0.1596], ["Ga", 0.3333, 1.0, 0.1596], ["Ga", 0.1667, 0.1667, 0.1596], ["Ga", 0.3333, 0.5, 0.1596], ["Ga", 0.5, 0.8333, 0.1596], ["Ga", 0.5, 0.3333, 0.1596], ["Ga", 0.6667, 0.6667, 0.1596], ["Ga", 0.8333, 1.0, 0.1596], ["Ga", 0.6667, 0.1667, 0.1596], ["Ga", 0.8333, 0.5, 0.1596], ["Ga", 0.0, 0.8333, 0.1596], ["Ga", 1.0, 0.3333, 0.1596], ["N", 0.0, 0.5, 0.1727], ["N", 0.1667, 0.8333, 0.1727], ["N", 0.0, 0.0, 0.1727], ["N", 0.1667, 0.3333, 0.1727], ["N", 0.3333, 0.6667, 0.1727], ["N", 0.3333, 0.1667, 0.1727], ["N", 0.5, 0.5, 0.1727], ["N", 0.6667, 0.8333, 0.1727], ["N", 0.5, 0.0, 0.1727], ["N", 0.6667, 0.3333, 0.1727], ["N", 0.8333, 0.6667, 0.1727], ["N", 0.8333, 0.1667, 0.1727], ["Ga", 0.0, 0.5, 0.2128], ["Ga", 0.1667, 0.8333, 0.2128], ["Ga", 0.0, 0.0, 0.2128], ["Ga", 0.1667, 0.3333, 0.2128], ["Ga", 0.3333, 0.6667, 0.2128], ["Ga", 0.3333, 0.1667, 0.2128], ["Ga", 0.5, 0.5, 0.2128], ["Ga", 0.6667, 0.8333, 0.2128], ["Ga", 0.5, 0.0, 0.2128], ["Ga", 0.6667, 0.3333, 0.2128], ["Ga", 0.8333, 0.6667, 0.2128], ["Ga", 0.8333, 0.1667, 0.2128], ["N", 0.1667, 0.6667, 0.2259], ["N", 0.3333, 1.0, 0.2259], ["N", 0.1667, 0.1667, 0.2259], ["N", 0.3333, 0.5, 0.2259], ["N", 0.5, 0.8333, 0.2259], ["N", 0.5, 0.3333, 0.2259], ["N", 0.6667, 0.6667, 0.2259], ["N", 0.8333, 1.0, 0.2259], ["N", 0.6667, 0.1667, 0.2259], ["N", 0.8333, 0.5, 0.2259], ["N", 0.0, 0.8333, 0.2259], ["N", 1.0, 0.3333, 0.2259], ["H", 0.3333, 1.0, 0.2468], ["H", 0.1667, 0.1667, 0.2468], ["H", 0.3333, 0.5, 0.2468], ["H", 0.5, 0.8333, 0.2468], ["H", 0.6667, 0.6667, 0.2468], ["H", 0.6667, 0.1667, 0.2468], ["H", 0.8333, 0.5, 0.2468], ["H", 0.0, 0.8333, 0.2468], ["H", 1.0, 0.3333, 0.2468], ["Zn", 0.2965, 0.1117, 0.6811], ["Zn", 0.3387, 0.0402, 0.7796], ["Mg", 0.3685, 0.5089, 0.7997], ["O", 0.9234, 0.0145, 0.8067], ["Zn", 0.5359, 0.3599, 0.7503], ["Zn", 0.2044, 0.6727, 0.7855], ["O", 0.4136, 0.4256, 0.7623], ["O", 0.641, 0.551, 0.6661], ["O", 0.6548, 0.3287, 0.6112], ["O", 0.6488, 0.0077, 0.6543], ["O", 0.3174, 0.9305, 0.6649], ["Zn", 0.2141, 0.8523, 0.894], ["Zn", 0.6253, 0.3729, 0.6777], ["O", 0.0216, 0.5896, 0.7714], ["Mg", 0.3503, 0.1687, 0.8907], ["Zn", 0.5232, 0.4942, 0.869], ["O", 0.7823, 0.3595, 0.6585], ["O", 0.5149, 0.9555, 0.7164], ["O", 0.7501, 0.6887, 0.8508], ["O", 0.1553, 0.9938, 0.9089], ["Zn", 0.4891, 0.333, 0.6272], ["O", 0.8615, 0.9746, 0.8718], ["O", 0.9971, 0.4982, 0.6116], ["Mg", 0.4911, 0.8236, 0.7928], ["Zn", 0.0421, 0.6067, 0.7312], ["Mg", 0.7327, 0.7804, 0.8863], ["O", 0.1369, 0.1467, 0.6705], ["Zn", 0.3439, 0.5294, 0.6288], ["O", 0.4961, 0.9911, 0.9639], ["O", 0.5184, 0.4982, 0.9602], ["O", 0.4948, 0.003, 0.6119], ["O", 0.8636, 0.8768, 0.6567], ["Zn", 0.6489, 0.5789, 0.8172], ["Zn", 0.1679, 0.311, 0.6914], ["O", 0.3151, 0.1002, 0.8163], ["Zn", 0.3375, 0.4703, 0.9459], ["Zn", 0.6802, 0.9339, 0.7257], ["Zn", 0.8796, 0.4166, 0.793], ["O", 0.163, 0.3263, 0.9626], ["Zn", 0.4553, 0.0968, 0.7252], ["O", 0.0323, 0.8791, 0.8404], ["Zn", 0.5342, 0.6109, 0.6872], ["O", 0.561, 0.0185, 0.8141], ["Zn", 0.376, 0.6577, 0.8942], ["O", 0.6034, 0.7023, 0.7933], ["Zn", 0.9615, 0.4706, 0.6775], ["Zn", 0.3362, 0.0099, 0.6287], ["Zn", 0.8179, 0.978, 0.9429], ["O", 0.4365, 0.674, 0.6584], ["Zn", 0.1528, 0.6792, 0.6288], ["O", 0.3166, 0.1631, 0.6112], ["O", 0.8059, 0.5446, 0.8082], ["O", 0.8463, 0.6531, 0.9615], ["Zn", 0.4169, 0.0285, 0.8354], ["Zn", 0.8684, 0.6478, 0.7747], ["O", 0.0092, 0.491, 0.9607], ["O", 0.6522, 0.8186, 0.9629], ["Zn", 0.6705, 0.3074, 0.8882], ["O", 0.1959, 0.3091, 0.8019], ["Zn", 0.8046, 0.7028, 0.7235], ["Zn", 0.8502, 0.8842, 0.837], ["Mg", 0.657, 0.1519, 0.9444], ["Mg", 0.0122, 0.3462, 0.6299], ["O", 0.8312, 0.6624, 0.6132], ["Zn", 0.9338, 0.0128, 0.6844], ["O", 0.1294, 0.2962, 0.734], ["Zn", 0.1658, 0.1598, 0.942], ["Zn", 0.6442, 0.1124, 0.7758], ["O", 0.8216, 0.8086, 0.9212], ["O", 0.9994, 0.7532, 0.7163], ["O", 0.6406, 0.7292, 0.7201], ["Zn", 0.5037, 0.8388, 0.631], ["Zn", 0.0853, 0.9225, 0.7397], ["O", 0.3442, 0.4831, 0.7003], ["O", 0.89, 0.8187, 0.7595], ["Zn", 0.0575, 0.0073, 0.8755], ["Zn", 0.1879, 0.5776, 0.8449], ["O", 0.3372, 0.8646, 0.7741], ["Zn", 0.1587, 0.169, 0.6299], ["O", 0.9986, 0.0025, 0.96], ["Zn", 0.3145, 0.2646, 0.8315], ["O", 0.21, 0.1976, 0.8655], ["Zn", 0.8088, 0.9894, 0.6323], ["Zn", 0.4965, 0.9634, 0.6778], ["Zn", 0.9986, 0.5246, 0.8903], ["Zn", 0.5191, 0.0075, 0.8952], ["O", 0.8873, 0.2864, 0.8183], ["O", 0.307, 0.6441, 0.8142], ["O", 0.2221, 0.6909, 0.7106], ["O", 0.8281, 0.1618, 0.9623], ["O", 0.2024, 0.5074, 0.8806], ["O", 0.1785, 0.3465, 0.6136], ["Zn", 0.8284, 0.4964, 0.6291], ["O", 0.5118, 0.1745, 0.7631], ["Zn", 0.1828, 0.3225, 0.8904], ["Mg", 0.4872, 0.3114, 0.9431], ["O", 0.105, 0.4166, 0.6661], ["Zn", 0.2098, 0.2412, 0.7651], ["Zn", 0.722, 0.1513, 0.8351], ["O", 0.864, 0.0698, 0.7133], ["Zn", 0.1049, 0.9949, 0.8084], ["Zn", 0.2681, 0.597, 0.6821], ["O", 0.3209, 0.3188, 0.9189], ["O", 0.3175, 0.6804, 0.6117], ["Zn", 0.9216, 0.6692, 0.8408], ["Zn", 0.9821, 0.8401, 0.631], ["O", 0.5795, 0.2922, 0.714], ["Zn", 0.0041, 0.2155, 0.8102], ["O", 0.9368, 0.4203, 0.7154], ["Zn", 0.7592, 0.3675, 0.7327], ["O", 0.36, 0.993, 0.8718], ["O", 0.5262, 0.3273, 0.874], ["O", 0.152, 0.8464, 0.6127], ["O", 0.6533, 0.9434, 0.7659], ["O", 0.005, 0.2306, 0.9104], ["Zn", 0.3652, 0.8022, 0.7375], ["O", 0.3803, 0.8151, 0.911], ["O", 0.0254, 0.586, 0.8529], ["Zn", 0.9946, 0.3157, 0.9443], ["Zn", 0.687, 0.6716, 0.9464], ["O", 0.7313, 0.5254, 0.7461], ["O", 0.3272, 0.1635, 0.9638], ["Zn", 0.6767, 0.1786, 0.6341], ["Zn", 0.1727, 0.6721, 0.9443], ["O", 0.8454, 0.1739, 0.6144], ["O", 0.4562, 0.2245, 0.6595], ["O", 0.9973, 0.0125, 0.6118], ["O", 0.3312, 0.6469, 0.9589], ["Zn", 0.5545, 0.6423, 0.7551], ["Zn", 0.7876, 0.8912, 0.7791], ["O", 0.8126, 0.2742, 0.7615], ["O", 0.6585, 0.8181, 0.6128], ["O", 0.2564, 0.0129, 0.715], ["Zn", 0.3422, 0.0092, 0.9467], ["O", 0.5348, 0.6399, 0.8912], ["O", 0.0434, 0.6578, 0.6607], ["O", 0.1742, 0.8408, 0.9608], ["O", 0.1681, 0.0503, 0.7697], ["Zn", 0.504, 0.8385, 0.9436], ["Zn", 0.1549, 0.805, 0.6884], ["Zn", 0.2914, 0.4836, 0.7377], ["O", 0.4885, 0.1499, 0.9197], ["Zn", 0.8293, 0.1118, 0.8922], ["Zn", 0.6738, 0.6675, 0.6343], ["O", 0.6893, 0.149, 0.8727], ["O", 0.674, 0.0059, 0.9194], ["O", 0.4574, 0.461, 0.8299], ["O", 0.3691, 0.6488, 0.7597], ["Zn", 0.933, 0.2493, 0.733], ["O", 0.8316, 0.4, 0.9104], ["Zn", 0.8385, 0.4876, 0.9453], ["O", 0.074, 0.6936, 0.9128], ["O", 0.6625, 0.3253, 0.9614], ["O", 0.4948, 0.5014, 0.6128], ["Zn", 0.0036, 0.8358, 0.9363]]}, "structure_after_r2scan": {"lattice_angstrom": [[9.567, 5.524, 0.0], [-9.567, 5.524, 0.0], [0.0, 0.0, 48.826]], "sites_fractional": [["Ga", 0.9973, 0.4993, 0.5738], ["Ga", 0.1613, 0.8358, 0.5746], ["Ga", 0.9976, 0.0026, 0.5742], ["Ga", 0.168, 0.3358, 0.575], ["Ga", 0.3288, 0.6704, 0.574], ["Ga", 0.3285, 0.1655, 0.5737], ["Ga", 0.498, 0.5004, 0.5747], ["Ga", 0.6638, 0.8303, 0.575], ["Ga", 0.4983, 0.0006, 0.5746], ["Ga", 0.6632, 0.3311, 0.5741], ["Ga", 0.831, 0.6654, 0.5749], ["Ga", 0.8328, 0.1666, 0.5762], ["N", 0.1621, 0.6691, 0.5613], ["N", 0.3306, 0.9997, 0.5614], ["N", 0.1643, 0.169, 0.5611], ["N", 0.3324, 0.5034, 0.5619], ["N", 0.499, 0.8337, 0.5616], ["N", 0.4965, 0.3331, 0.5615], ["N", 0.665, 0.6652, 0.5617], ["N", 0.8289, 0.9995, 0.562], ["N", 0.6671, 0.1662, 0.5618], ["N", 0.8304, 0.4993, 0.5614], ["N", 0.9951, 0.834, 0.5615], ["N", 0.9994, 0.3323, 0.5619], ["Ga", 0.1661, 0.6673, 0.5214], ["Ga", 0.3331, 0.9998, 0.5215], ["Ga", 0.1663, 0.1672, 0.5214], ["Ga", 0.3332, 0.5003, 0.5217], ["Ga", 0.5002, 0.8336, 0.5217], ["Ga", 0.4997, 0.3335, 0.5215], ["Ga", 0.6667, 0.6666, 0.5217], ["Ga", 0.8326, 0.0002, 0.5219], ["Ga", 0.6672, 0.1665, 0.5218], ["Ga", 0.833, 0.5002, 0.5215], ["Ga", 0.9993, 0.8333, 0.5216], ["Ga", 0.9998, 0.3327, 0.5218], ["N", 0.0, 0.5, 0.5083], ["N", 0.1667, 0.8333, 0.5083], ["N", 0.0, 0.0, 0.5083], ["N", 0.1667, 0.3333, 0.5083], ["N", 0.3333, 0.6667, 0.5083], ["N", 0.3333, 0.1667, 0.5083], ["N", 0.5, 0.5, 0.5083], ["N", 0.6667, 0.8333, 0.5083], ["N", 0.5, 0.0, 0.5083], ["N", 0.6667, 0.3333, 0.5083], ["N", 0.8333, 0.6667, 0.5083], ["N", 0.8333, 0.1667, 0.5083], ["Ga", 0.0, 0.5, 0.4683], ["Ga", 0.1667, 0.8333, 0.4683], ["Ga", 0.0, 0.0, 0.4683], ["Ga", 0.1667, 0.3333, 0.4683], ["Ga", 0.3333, 0.6667, 0.4683], ["Ga", 0.3333, 0.1667, 0.4683], ["Ga", 0.5, 0.5, 0.4683], ["Ga", 0.6667, 0.8333, 0.4683], ["Ga", 0.5, 0.0, 0.4683], ["Ga", 0.6667, 0.3333, 0.4683], ["Ga", 0.8333, 0.6667, 0.4683], ["Ga", 0.8333, 0.1667, 0.4683], ["N", 0.1667, 0.6667, 0.4552], ["N", 0.3333, 1.0, 0.4552], ["N", 0.1667, 0.1667, 0.4552], ["N", 0.3333, 0.5, 0.4552], ["N", 0.5, 0.8333, 0.4552], ["N", 0.5, 0.3333, 0.4552], ["N", 0.6667, 0.6667, 0.4552], ["N", 0.8333, 1.0, 0.4552], ["N", 0.6667, 0.1667, 0.4552], ["N", 0.8333, 0.5, 0.4552], ["N", 0.0, 0.8333, 0.4552], ["N", 1.0, 0.3333, 0.4552], ["Ga", 0.1667, 0.6667, 0.4151], ["Ga", 0.3333, 1.0, 0.4151], ["Ga", 0.1667, 0.1667, 0.4151], ["Ga", 0.3333, 0.5, 0.4151], ["Ga", 0.5, 0.8333, 0.4151], ["Ga", 0.5, 0.3333, 0.4151], ["Ga", 0.6667, 0.6667, 0.4151], ["Ga", 0.8333, 1.0, 0.4151], ["Ga", 0.6667, 0.1667, 0.4151], ["Ga", 0.8333, 0.5, 0.4151], ["Ga", 0.0, 0.8333, 0.4151], ["Ga", 1.0, 0.3333, 0.4151], ["N", 0.0, 0.5, 0.402], ["N", 0.1667, 0.8333, 0.402], ["N", 0.0, 0.0, 0.402], ["N", 0.1667, 0.3333, 0.402], ["N", 0.3333, 0.6667, 0.402], ["N", 0.3333, 0.1667, 0.402], ["N", 0.5, 0.5, 0.402], ["N", 0.6667, 0.8333, 0.402], ["N", 0.5, 0.0, 0.402], ["N", 0.6667, 0.3333, 0.402], ["N", 0.8333, 0.6667, 0.402], ["N", 0.8333, 0.1667, 0.402], ["Ga", 0.0, 0.5, 0.3619], ["Ga", 0.1667, 0.8333, 0.3619], ["Ga", 0.0, 0.0, 0.3619], ["Ga", 0.1667, 0.3333, 0.3619], ["Ga", 0.3333, 0.6667, 0.3619], ["Ga", 0.3333, 0.1667, 0.3619], ["Ga", 0.5, 0.5, 0.3619], ["Ga", 0.6667, 0.8333, 0.3619], ["Ga", 0.5, 0.0, 0.3619], ["Ga", 0.6667, 0.3333, 0.3619], ["Ga", 0.8333, 0.6667, 0.3619], ["Ga", 0.8333, 0.1667, 0.3619], ["N", 0.1667, 0.6667, 0.3488], ["N", 0.3333, 1.0, 0.3488], ["N", 0.1667, 0.1667, 0.3488], ["N", 0.3333, 0.5, 0.3488], ["N", 0.5, 0.8333, 0.3488], ["N", 0.5, 0.3333, 0.3488], ["N", 0.6667, 0.6667, 0.3488], ["N", 0.8333, 1.0, 0.3488], ["N", 0.6667, 0.1667, 0.3488], ["N", 0.8333, 0.5, 0.3488], ["N", 0.0, 0.8333, 0.3488], ["N", 1.0, 0.3333, 0.3488], ["H", 0.3333, 1.0, 0.3279], ["H", 0.1667, 0.1667, 0.3279], ["H", 0.3333, 0.5, 0.3279], ["H", 0.5, 0.8333, 0.3279], ["H", 0.6667, 0.6667, 0.3279], ["H", 0.6667, 0.1667, 0.3279], ["H", 0.8333, 0.5, 0.3279], ["H", 0.0, 0.8333, 0.3279], ["H", 1.0, 0.3333, 0.3279], ["Ga", 0.0041, 0.4983, 0.9996], ["Ga", 0.1699, 0.8367, 0.9995], ["Ga", 0.0018, 0.001, 0.9986], ["Ga", 0.168, 0.3315, 0.0007], ["Ga", 0.3356, 0.6638, 0.9984], ["Ga", 0.3337, 0.1669, 0.0014], ["Ga", 0.5073, 0.501, 0.9997], ["Ga", 0.6669, 0.8326, 0.0008], ["Ga", 0.5008, 0.9985, 0.0016], ["Ga", 0.6686, 0.3323, 0.9999], ["Ga", 0.8401, 0.6656, 0.9999], ["Ga", 0.8348, 0.1662, 0.0003], ["N", 0.1705, 0.6677, 0.012], ["N", 0.3348, 0.0004, 0.0138], ["N", 0.1661, 0.165, 0.0136], ["N", 0.3384, 0.5, 0.0124], ["N", 0.4987, 0.8295, 0.0133], ["N", 0.5031, 0.3342, 0.0133], ["N", 0.6723, 0.6669, 0.0128], ["N", 0.835, 0.9992, 0.0129], ["N", 0.6683, 0.1664, 0.0135], ["N", 0.8372, 0.4981, 0.013], ["N", 0.003, 0.8352, 0.0126], ["N", 0.0022, 0.3329, 0.0134], ["Ga", 0.1674, 0.667, 0.0525], ["Ga", 0.3332, 0.9998, 0.0534], ["Ga", 0.1659, 0.1661, 0.0532], ["Ga", 0.3343, 0.5003, 0.0527], ["Ga", 0.4993, 0.8323, 0.0532], ["Ga", 0.5006, 0.3337, 0.0531], ["Ga", 0.6675, 0.6665, 0.0529], ["Ga", 0.834, 0.0001, 0.0529], ["Ga", 0.6671, 0.167, 0.0532], ["Ga", 0.8339, 0.4996, 0.0529], ["Ga", 0.0004, 0.834, 0.0527], ["Ga", 0.0001, 0.3333, 0.0532], ["N", 0.0, 0.5, 0.0663], ["N", 0.1667, 0.8333, 0.0663], ["N", 0.0, 0.0, 0.0663], ["N", 0.1667, 0.3333, 0.0663], ["N", 0.3333, 0.6667, 0.0663], ["N", 0.3333, 0.1667, 0.0663], ["N", 0.5, 0.5, 0.0663], ["N", 0.6667, 0.8333, 0.0663], ["N", 0.5, 0.0, 0.0663], ["N", 0.6667, 0.3333, 0.0663], ["N", 0.8333, 0.6667, 0.0663], ["N", 0.8333, 0.1667, 0.0663], ["Ga", 0.0, 0.5, 0.1064], ["Ga", 0.1667, 0.8333, 0.1064], ["Ga", 0.0, 0.0, 0.1064], ["Ga", 0.1667, 0.3333, 0.1064], ["Ga", 0.3333, 0.6667, 0.1064], ["Ga", 0.3333, 0.1667, 0.1064], ["Ga", 0.5, 0.5, 0.1064], ["Ga", 0.6667, 0.8333, 0.1064], ["Ga", 0.5, 0.0, 0.1064], ["Ga", 0.6667, 0.3333, 0.1064], ["Ga", 0.8333, 0.6667, 0.1064], ["Ga", 0.8333, 0.1667, 0.1064], ["N", 0.1667, 0.6667, 0.1195], ["N", 0.3333, 1.0, 0.1195], ["N", 0.1667, 0.1667, 0.1195], ["N", 0.3333, 0.5, 0.1195], ["N", 0.5, 0.8333, 0.1195], ["N", 0.5, 0.3333, 0.1195], ["N", 0.6667, 0.6667, 0.1195], ["N", 0.8333, 1.0, 0.1195], ["N", 0.6667, 0.1667, 0.1195], ["N", 0.8333, 0.5, 0.1195], ["N", 0.0, 0.8333, 0.1195], ["N", 1.0, 0.3333, 0.1195], ["Ga", 0.1667, 0.6667, 0.1596], ["Ga", 0.3333, 1.0, 0.1596], ["Ga", 0.1667, 0.1667, 0.1596], ["Ga", 0.3333, 0.5, 0.1596], ["Ga", 0.5, 0.8333, 0.1596], ["Ga", 0.5, 0.3333, 0.1596], ["Ga", 0.6667, 0.6667, 0.1596], ["Ga", 0.8333, 1.0, 0.1596], ["Ga", 0.6667, 0.1667, 0.1596], ["Ga", 0.8333, 0.5, 0.1596], ["Ga", 0.0, 0.8333, 0.1596], ["Ga", 1.0, 0.3333, 0.1596], ["N", 0.0, 0.5, 0.1727], ["N", 0.1667, 0.8333, 0.1727], ["N", 0.0, 0.0, 0.1727], ["N", 0.1667, 0.3333, 0.1727], ["N", 0.3333, 0.6667, 0.1727], ["N", 0.3333, 0.1667, 0.1727], ["N", 0.5, 0.5, 0.1727], ["N", 0.6667, 0.8333, 0.1727], ["N", 0.5, 0.0, 0.1727], ["N", 0.6667, 0.3333, 0.1727], ["N", 0.8333, 0.6667, 0.1727], ["N", 0.8333, 0.1667, 0.1727], ["Ga", 0.0, 0.5, 0.2128], ["Ga", 0.1667, 0.8333, 0.2128], ["Ga", 0.0, 0.0, 0.2128], ["Ga", 0.1667, 0.3333, 0.2128], ["Ga", 0.3333, 0.6667, 0.2128], ["Ga", 0.3333, 0.1667, 0.2128], ["Ga", 0.5, 0.5, 0.2128], ["Ga", 0.6667, 0.8333, 0.2128], ["Ga", 0.5, 0.0, 0.2128], ["Ga", 0.6667, 0.3333, 0.2128], ["Ga", 0.8333, 0.6667, 0.2128], ["Ga", 0.8333, 0.1667, 0.2128], ["N", 0.1667, 0.6667, 0.2259], ["N", 0.3333, 1.0, 0.2259], ["N", 0.1667, 0.1667, 0.2259], ["N", 0.3333, 0.5, 0.2259], ["N", 0.5, 0.8333, 0.2259], ["N", 0.5, 0.3333, 0.2259], ["N", 0.6667, 0.6667, 0.2259], ["N", 0.8333, 1.0, 0.2259], ["N", 0.6667, 0.1667, 0.2259], ["N", 0.8333, 0.5, 0.2259], ["N", 0.0, 0.8333, 0.2259], ["N", 1.0, 0.3333, 0.2259], ["H", 0.3333, 1.0, 0.2468], ["H", 0.1667, 0.1667, 0.2468], ["H", 0.3333, 0.5, 0.2468], ["H", 0.5, 0.8333, 0.2468], ["H", 0.6667, 0.6667, 0.2468], ["H", 0.6667, 0.1667, 0.2468], ["H", 0.8333, 0.5, 0.2468], ["H", 0.0, 0.8333, 0.2468], ["H", 1.0, 0.3333, 0.2468], ["Zn", 0.3011, 0.113, 0.6817], ["Zn", 0.3507, 0.0518, 0.7808], ["Mg", 0.3773, 0.519, 0.8003], ["O", 0.9301, 0.0281, 0.8072], ["Zn", 0.5498, 0.3736, 0.7513], ["Zn", 0.2174, 0.6825, 0.7858], ["O", 0.4249, 0.4363, 0.7632], ["O", 0.6483, 0.5569, 0.6669], ["O", 0.6559, 0.3272, 0.6117], ["O", 0.646, 0.0062, 0.6548], ["O", 0.3144, 0.9354, 0.6657], ["Zn", 0.2215, 0.8607, 0.8945], ["Zn", 0.6326, 0.3789, 0.6784], ["O", 0.0335, 0.6027, 0.7723], ["Mg", 0.3587, 0.1788, 0.8909], ["Zn", 0.5346, 0.5083, 0.8692], ["O", 0.7863, 0.359, 0.6591], ["O", 0.5222, 0.9656, 0.7167], ["O", 0.7579, 0.7018, 0.8516], ["O", 0.1643, 0.0046, 0.9099], ["Zn", 0.4894, 0.33, 0.6277], ["O", 0.8701, 0.9856, 0.8727], ["O", 0.9965, 0.4947, 0.6117], ["Mg", 0.5025, 0.8357, 0.7934], ["Zn", 0.0537, 0.6158, 0.732], ["Mg", 0.7392, 0.7922, 0.8869], ["O", 0.1418, 0.1485, 0.6709], ["Zn", 0.3422, 0.5265, 0.6293], ["O", 0.5, 0.9967, 0.964], ["O", 0.5224, 0.5043, 0.9607], ["O", 0.4923, 0.9988, 0.6122], ["O", 0.8682, 0.8816, 0.6576], ["Zn", 0.6598, 0.5926, 0.8176], ["Zn", 0.1775, 0.3141, 0.6921], ["O", 0.3265, 0.112, 0.8175], ["Zn", 0.3417, 0.4767, 0.9459], ["Zn", 0.6867, 0.9414, 0.7255], ["Zn", 0.8902, 0.4306, 0.7939], ["O", 0.1678, 0.3311, 0.963], ["Zn", 0.4681, 0.1109, 0.7263], ["O", 0.0404, 0.8939, 0.8413], ["Zn", 0.5401, 0.6164, 0.6876], ["O", 0.5721, 0.0288, 0.8147], ["Zn", 0.3794, 0.6639, 0.8946], ["O", 0.614, 0.7145, 0.7937], ["Zn", 0.9652, 0.4666, 0.6781], ["Zn", 0.3322, 0.0033, 0.6284], ["Zn", 0.8233, 0.9844, 0.9429], ["O", 0.4373, 0.6733, 0.6586], ["Zn", 0.1509, 0.6746, 0.6286], ["O", 0.3173, 0.1608, 0.6118], ["O", 0.8182, 0.5598, 0.8092], ["O", 0.8494, 0.6577, 0.9619], ["Zn", 0.4281, 0.0386, 0.8361], ["Zn", 0.8827, 0.6634, 0.7756], ["O", 0.0132, 0.4962, 0.9611], ["O", 0.6562, 0.8248, 0.963], ["Zn", 0.6767, 0.3153, 0.8886], ["O", 0.2062, 0.3186, 0.8025], ["Zn", 0.8148, 0.7128, 0.7244], ["Zn", 0.8586, 0.8986, 0.8375], ["Mg", 0.6612, 0.1577, 0.9445], ["Mg", 0.013, 0.3444, 0.6304], ["O", 0.8311, 0.661, 0.6135], ["Zn", 0.9407, 0.0192, 0.6848], ["O", 0.1388, 0.3012, 0.7349], ["Zn", 0.1695, 0.1651, 0.9417], ["Zn", 0.6551, 0.1227, 0.7758], ["O", 0.8268, 0.8146, 0.9217], ["O", 0.01, 0.7629, 0.7169], ["O", 0.6487, 0.7362, 0.7204], ["Zn", 0.5035, 0.8369, 0.6314], ["Zn", 0.0976, 0.9334, 0.7403], ["O", 0.3511, 0.4881, 0.7011], ["O", 0.9013, 0.8316, 0.7598], ["Zn", 0.0666, 0.0187, 0.8762], ["Zn", 0.1966, 0.5902, 0.8456], ["O", 0.3486, 0.8757, 0.7746], ["Zn", 0.1593, 0.1675, 0.6302], ["O", 0.0026, 0.0075, 0.9604], ["Zn", 0.3267, 0.2771, 0.8323], ["O", 0.2193, 0.2084, 0.8661], ["Zn", 0.8083, 0.9882, 0.6328], ["Zn", 0.4946, 0.9682, 0.6782], ["Zn", 0.0064, 0.534, 0.891], ["Zn", 0.5264, 0.015, 0.895], ["O", 0.901, 0.3047, 0.82], ["O", 0.3183, 0.6555, 0.8153], ["O", 0.2315, 0.699, 0.7107], ["O", 0.8319, 0.1672, 0.9626], ["O", 0.2036, 0.5141, 0.8817], ["O", 0.1784, 0.3443, 0.6138], ["Zn", 0.8302, 0.4956, 0.6297], ["O", 0.5243, 0.1878, 0.7644], ["Zn", 0.1885, 0.3304, 0.891], ["Mg", 0.4921, 0.3187, 0.9431], ["O", 0.1104, 0.4156, 0.6664], ["Zn", 0.222, 0.249, 0.7658], ["Zn", 0.7334, 0.1638, 0.8352], ["O", 0.8721, 0.0771, 0.7138], ["Zn", 0.1152, 0.01, 0.8095], ["Zn", 0.2707, 0.5975, 0.6828], ["O", 0.3279, 0.3277, 0.9193], ["O", 0.3166, 0.6772, 0.6119], ["Zn", 0.9319, 0.6845, 0.8417], ["Zn", 0.9801, 0.8406, 0.6311], ["O", 0.5947, 0.3055, 0.7152], ["Zn", 0.0139, 0.2304, 0.8103], ["O", 0.9498, 0.4288, 0.7164], ["Zn", 0.774, 0.3803, 0.7339], ["O", 0.3676, 0.0023, 0.8724], ["O", 0.5343, 0.3399, 0.8749], ["O", 0.1493, 0.842, 0.6129], ["O", 0.6619, 0.953, 0.7659], ["O", 0.0121, 0.2346, 0.9114], ["Zn", 0.3742, 0.8118, 0.7379], ["O", 0.3858, 0.8233, 0.911], ["O", 0.0398, 0.6069, 0.8544], ["Zn", 0.9996, 0.3214, 0.9448], ["Zn", 0.6908, 0.6777, 0.9467], ["O", 0.7454, 0.537, 0.7474], ["O", 0.3322, 0.1701, 0.9639], ["Zn", 0.6779, 0.1784, 0.6347], ["Zn", 0.1758, 0.678, 0.9449], ["O", 0.845, 0.1725, 0.6149], ["O", 0.4628, 0.2313, 0.6609], ["O", 0.9977, 0.0119, 0.6119], ["O", 0.3345, 0.6523, 0.9591], ["Zn", 0.5635, 0.6529, 0.7557], ["Zn", 0.7985, 0.9041, 0.7791], ["O", 0.8263, 0.2854, 0.7627], ["O", 0.6589, 0.8168, 0.6132], ["O", 0.2702, 0.0316, 0.7172], ["Zn", 0.3465, 0.0161, 0.9465], ["O", 0.5412, 0.6511, 0.8919], ["O", 0.0447, 0.6529, 0.6608], ["O", 0.1791, 0.8473, 0.9613], ["O", 0.178, 0.0579, 0.7712], ["Zn", 0.5085, 0.8446, 0.9434], ["Zn", 0.1534, 0.8016, 0.6878], ["Zn", 0.2991, 0.4896, 0.7385], ["O", 0.4965, 0.1591, 0.9199], ["Zn", 0.8365, 0.1228, 0.8925], ["Zn", 0.6707, 0.6626, 0.6341], ["O", 0.6969, 0.1584, 0.8728], ["O", 0.6796, 0.0134, 0.9195], ["O", 0.4682, 0.4734, 0.8304], ["O", 0.3747, 0.6558, 0.7603], ["Zn", 0.9433, 0.2567, 0.7339], ["O", 0.8389, 0.4068, 0.9107], ["Zn", 0.8422, 0.4927, 0.9456], ["O", 0.0792, 0.7036, 0.9136], ["O", 0.6667, 0.3306, 0.9618], ["O", 0.4938, 0.4985, 0.6132], ["Zn", 0.0089, 0.8408, 0.9364]]}, "definitions": "The barrier for holes is the channel's valence edge less the insulator's, and that for electrons is the insulator's conduction edge less the channel's. By our own rule, the glass's valence edge passes over one filled level for every 20 anions, which in oxides usually puts it 0.2 to 0.7 eV under the highest, and with nitrogen can put it further. Its conduction edge passes over up to as many empty levels that are spread over fewer than ten atoms.", "run_times": ["r²SCAN and HSE06 on the channel's crystal (4 atoms): 11 s on 16 vCPUs (Intel Xeon).", "melt, quench and vibrations of the glass with PET-MAD, 6 runs (140 atoms): 2,231 to 3,985 s each on 4 vCPUs (AMD EPYC).", "r²SCAN relaxation of the glass in the DFT code, 6 runs (140 atoms): 378 to 1,699 s each on 16 vCPUs (Intel Xeon).", "levels of the glass in the DFT code, once with HSE06 and twice with dielectric-dependent PBE0, 6 runs (140 atoms): 658 to 1,449 s each on 16 vCPUs (Intel Xeon).", "melt and quench of the insulator on the channel with PET-MAD, 10 runs (323 atoms): 1,175 to 2,957 s each on 16 vCPUs (AMD EPYC, Intel Xeon).", "r²SCAN relaxation of the stack in the DFT code, 10 runs (413 atoms): 501 to 1,701 s each on 16 vCPUs (Intel Xeon)."]}